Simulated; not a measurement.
{"material": "Nb₆C₅ on 4H-SiC(000-1)", "family": "contacts to silicon carbide", "design": {"semiconductor": "4H-SiC", "face": "(000-1)", "contact": "Nb6C5"}, "name": "Nb₆C₅ on 4H-SiC(000-1)", "semiconductor": "4H-SiC", "semiconductor_face": "(000-1)", "contact": "Nb6C5", "contact_structure": "relaxed from COD 1536531", "contact_space_group": "C2/m", "spin": "none, so any magnetic order is left out", "terminating_element": null, "segregated_element": null, "method": "Periodic cells of alternating semiconductor and contact, each with two interfaces and its own orientation of the contact, which takes the strain. The learned potential PET-MAD chose each cell's endings and arrangement. Our DFT code then relaxed all but the semiconductor's middle in r²SCAN (PAW, 480 eV). A barrier joins r²SCAN's Fermi level to the bulk's HSE06 band edges through the electrostatic potential in that middle, with spin–orbit coupling in the valence edge. It is the named face's, and the interface energy is the mean of that face's and the opposite one's. The interface energy is against the bulk semiconductor and the strained contact, whose strain energy is the learned potential's, at the chemical potentials given, which are in the middle of any range that is left free, and against the pure element for any added atoms. That with no reservoir has each cell at the potentials that favour it least, of those that the two crystals allow. A relaxation has settled once its forces are under 0.12 eV/Å and the next step promises under 0.03 eV, or once they are under 0.35 eV/Å and two steps have gained under 0.03 eV.", "check_against_measurements": {"summary": "This method failed its comparison with measurements on such contacts. Against 8 published barriers of cleanly laid or reacted contacts on bare 6H-SiC, it was 0.39 eV off (root mean square), and 0.18 eV too high on average. Seven more, on oxygen-covered 3C-SiC, were 0.71 eV too low. Over all 15, the difference between two contacts was 0.51 eV off, which is worse than the 0.41 eV of predicting none, and had the right sign in only 12 of 23 pairs that differ by 0.2 eV or more. Most compounds, and interface energies, are unchecked. The calculated gaps are 0.11 to 0.14 eV under the measured ones in Hara's thesis (Kyoto University). So these values are this method's, and aren't known to be a real contact's.", "properties": {}}, "notes": ["on this polar face the barrier is rough, as the potential's slope in the semiconductor's middle is followed in a straight line to the face", "every interface is clean and at 0 K; the search lets the outer 3 to 4 Å of each crystal mix, which for a reactive metal can take up most or all of the contact, as that may be only 11 Å thick", "the search is short and can miss the lowest arrangement, and the barriers have no image lowering or band bending", "the k-mesh is shifted to leave out the zone's centre, so states at a band's very edge aren't sampled; a negative barrier means that the Fermi level lies in the band, and its size is rough", "VASP supplied the band edges' small steps from the k-mesh to the true extrema, and the spin–orbit shift", "the search could add or remove outer atoms, so the element that meets the contact needn't be the one that usually ends this face"], "electron_barrier_eV": 0.61, "hole_barrier_eV": 2.52, "hse06_band_gap_eV": 3.14, "interface_energy_J_per_m2": 1.51, "interface_energy_with_no_reservoir_J_per_m2": 1.77, "values_are": "means over the cells", "cells_without_a_result": 0, "barrier_standard_error_eV": 0.19, "barrier_standard_error_is": "from the 0.27 eV by which such a contact's cells usually scatter", "chemical_potentials_against_the_elements_eV": {"Si": -0.36, "C": -0.36, "Nb": -1.08}, "cells": [{"contact_face": "(001)", "contact_strains_percent": [-2.8, -3.0], "area_angstrom2": 24.6, "formula": "C40Nb18Si27", "electron_barrier_eV": 0.6, "hole_barrier_eV": 2.53, "interface_energy_J_per_m2": 1.41, "rough_electron_barrier_at_the_opposite_face_eV": 0.49, "k_mesh": [6, 6, 1], "largest_force_eV_per_angstrom": 0.06, "relaxation_settled": true, "thickest_mixed_layer_angstrom": 0.0, "contact_atoms": 31, "contact_atoms_over_3.6_angstrom_from_the_semiconductors": 22, "structure_from_the_learned_potential": {"lattice_angstrom": [[4.614, 2.664, 0.0], [-4.614, 2.664, 0.0], [3.062, -0.014, 37.705]], "species": ["Nb", "Nb", "Nb", "C", "C", "C", "Nb", "Nb", "Nb", "Si", "Si", "Si", "C", "C", "C", "Si", "Si", "Si", "C", "C", "C", "Si", "Si", "Si", "C", "C", "C", "Si", "Si", "Si", "C", "C", "C", "Si", "Si", "Si", "C", "C", "C", "Si", "Si", "Si", "C", "C", "C", "Si", "Si", "Si", "C", "C", "C", "Si", "Si", "Si", "C", "C", "C", "Si", "Si", "Si", "C", "C", "C", "Nb", "Nb", "Nb", "C", "C", "C", "Nb", "Nb", "Nb", "C", "C", "Nb", "Nb", "Nb", "C", "C", "C", "Nb", "Nb", "Nb", "C", "C"], "cartesian_positions_angstrom": [[1.544, 2.744, -14.971], [-0.058, 5.298, -14.973], [-1.467, 2.635, -14.972], [-1.526, 4.449, -13.681], [1.543, 4.436, -13.68], [-0.003, 1.787, -13.68], [-3.073, 3.559, -12.443], [-1.535, 0.894, -12.401], [0.003, 3.559, -12.401], [-1.54, 2.668, -10.353], [-4.61, 2.668, -10.352], [1.539, 2.663, -10.353], [3.076, 3.554, -9.769], [0.0, 3.554, -9.769], [-3.076, 3.554, -9.766], [-1.537, 0.891, -7.861], [0.001, 3.555, -7.861], [-3.075, 3.555, -7.858], [-1.538, 4.442, -7.262], [-0.0, 1.779, -7.262], [1.538, 4.442, -7.262], [0.0, 1.778, -5.347], [1.538, 4.441, -5.347], [-1.538, 4.442, -5.347], [1.538, 0.889, -4.731], [-1.537, 0.89, -4.73], [-0.0, 3.554, -4.731], [1.538, 0.888, -2.832], [-1.538, 0.888, -2.832], [0.0, 3.552, -2.832], [-1.538, 2.664, -2.209], [0.0, 0.0, -2.209], [1.538, 2.664, -2.209], [-1.538, 2.664, -0.315], [0.0, 0.0, -0.315], [1.538, 2.664, -0.315], [1.538, 0.888, 0.315], [-1.538, 0.888, 0.315], [0.0, 3.552, 0.315], [1.538, 0.888, 2.203], [-1.538, 0.888, 2.203], [0.0, 3.552, 2.203], [0.0, 1.776, 2.826], [1.538, 4.44, 2.826], [-1.538, 4.44, 2.826], [-0.0, 1.775, 4.716], [1.538, 4.439, 4.716], [-1.538, 4.439, 4.716], [1.538, 0.887, 5.356], [-1.538, 0.887, 5.356], [-0.0, 3.55, 5.356], [-1.539, 0.885, 7.229], [-0.001, 3.549, 7.229], [-3.077, 3.549, 7.229], [1.537, 2.661, 7.868], [-4.615, 2.661, 7.868], [-1.539, 2.661, 7.868], [-4.61, 2.659, 9.749], [1.539, 2.663, 9.749], [-1.539, 2.659, 9.748], [0.001, 3.548, 10.402], [-3.074, 3.548, 10.402], [-1.537, 0.885, 10.402], [0.0, 1.774, 12.15], [3.076, 1.774, 12.15], [-3.076, 1.775, 12.188], [3.085, 3.54, 13.436], [1.538, 0.894, 13.437], [-0.009, 3.541, 13.436], [-0.065, 0.031, 14.757], [1.536, 2.586, 14.756], [-1.476, 2.696, 14.756], [-1.536, 4.43, 16.091], [-0.002, 1.775, 16.091], [3.134, 3.508, 17.431], [1.532, 0.953, 17.432], [-0.065, 3.51, 17.468], [-1.542, 2.657, 18.739], [1.541, 2.644, 18.74], [-0.01, 0.006, 18.74], [-3.018, 1.807, 20.005], [-0.005, 1.697, 20.041], [3.007, 1.807, 20.042], [-3.083, 3.539, 21.384], [3.065, 3.546, 21.384]]}, "structure_relaxed_in_r2scan": {"lattice_angstrom": [[4.614, 2.664, 0.0], [-4.614, 2.664, 0.0], [3.053, -0.017, 37.748]], "species": ["Nb", "Nb", "Nb", "C", "C", "C", "Nb", "Nb", "Nb", "Si", "Si", "Si", "C", "C", "C", "Si", "Si", "Si", "C", "C", "C", "Si", "Si", "Si", "C", "C", "C", "Si", "Si", "Si", "C", "C", "C", "Si", "Si", "Si", "C", "C", "C", "Si", "Si", "Si", "C", "C", "C", "Si", "Si", "Si", "C", "C", "C", "Si", "Si", "Si", "C", "C", "C", "Si", "Si", "Si", "C", "C", "C", "Nb", "Nb", "Nb", "C", "C", "C", "Nb", "Nb", "Nb", "C", "C", "Nb", "Nb", "Nb", "C", "C", "C", "Nb", "Nb", "Nb", "C", "C"], "cartesian_positions_angstrom": [[1.539, 2.739, -15.065], [-0.064, 5.292, -15.071], [-1.469, 2.627, -15.067], [-1.522, 4.448, -13.776], [1.538, 4.429, -13.779], [-0.012, 1.784, -13.776], [-3.077, 3.554, -12.549], [-1.536, 0.891, -12.509], [0.001, 3.557, -12.506], [-1.541, 2.667, -10.399], [-4.611, 2.668, -10.398], [1.538, 2.659, -10.399], [3.075, 3.552, -9.749], [0.001, 3.552, -9.75], [-3.076, 3.552, -9.745], [-1.538, 0.887, -7.87], [0.001, 3.551, -7.87], [-3.075, 3.551, -7.867], [-1.537, 4.439, -7.245], [-0.0, 1.775, -7.245], [1.538, 4.439, -7.245], [0.0, 1.777, -5.351], [1.538, 4.439, -5.351], [-1.538, 4.44, -5.351], [1.538, 0.888, -4.72], [-1.537, 0.889, -4.719], [-0.001, 3.552, -4.719], [1.538, 0.888, -2.832], [-1.538, 0.888, -2.832], [0.0, 3.552, -2.832], [-1.538, 2.664, -2.209], [0.0, 0.0, -2.209], [1.538, 2.664, -2.209], [-1.538, 2.664, -0.315], [0.0, 0.0, -0.315], [1.538, 2.664, -0.315], [1.538, 0.888, 0.315], [-1.538, 0.888, 0.315], [0.0, 3.552, 0.315], [1.538, 0.888, 2.203], [-1.538, 0.888, 2.203], [0.0, 3.552, 2.203], [0.0, 1.776, 2.826], [1.538, 4.44, 2.826], [-1.538, 4.44, 2.826], [0.0, 1.776, 4.722], [1.538, 4.44, 4.722], [-1.537, 4.44, 4.722], [1.539, 0.889, 5.352], [-1.538, 0.888, 5.352], [0.0, 3.551, 5.352], [-1.537, 0.888, 7.243], [0.001, 3.552, 7.243], [-3.075, 3.552, 7.243], [1.539, 2.664, 7.863], [-4.612, 2.664, 7.862], [-1.538, 2.664, 7.862], [-4.61, 2.662, 9.762], [1.539, 2.667, 9.764], [-1.539, 2.662, 9.762], [-0.002, 3.552, 10.392], [-3.075, 3.553, 10.394], [-1.534, 0.888, 10.392], [0.003, 1.776, 12.147], [3.076, 1.776, 12.148], [-3.074, 1.772, 12.196], [3.076, 3.546, 13.432], [1.538, 0.89, 13.439], [-0.0, 3.548, 13.434], [-0.07, 0.039, 14.77], [1.537, 2.583, 14.772], [-1.47, 2.698, 14.77], [-1.533, 4.427, 16.083], [-0.004, 1.781, 16.085], [3.126, 3.499, 17.414], [1.524, 0.951, 17.413], [-0.075, 3.502, 17.453], [-1.548, 2.655, 18.716], [1.534, 2.643, 18.711], [-0.018, 0.002, 18.718], [-3.023, 1.805, 19.978], [-0.006, 1.696, 20.022], [3.004, 1.809, 20.021], [-3.095, 3.526, 21.353], [3.051, 3.546, 21.353]]}}, {"contact_face": "(13-1)", "contact_strains_percent": [-2.6, -2.9], "area_angstrom2": 49.2, "formula": "C79Nb36Si54", "electron_barrier_eV": 0.62, "hole_barrier_eV": 2.51, "interface_energy_J_per_m2": 1.6, "rough_electron_barrier_at_the_opposite_face_eV": 0.59, "k_mesh": [4, 4, 1], "largest_force_eV_per_angstrom": 0.048, "relaxation_settled": true, "thickest_mixed_layer_angstrom": 0.0, "contact_atoms": 61, "contact_atoms_over_3.6_angstrom_from_the_semiconductors": 44, "structure_from_the_learned_potential": {"lattice_angstrom": [[-3.076, 5.327, 0.0], [-6.152, -5.327, 0.0], [1.514, 2.66, 37.687]], "species": ["Nb", "Nb", "Nb", "Nb", "Nb", "Nb", "C", "C", "C", "C", "C", "Nb", "Nb", "Nb", "Nb", "Nb", "Nb", "Si", "Si", "Si", "Si", "Si", "Si", "C", "C", "C", "C", "C", "C", "Si", "Si", "Si", "Si", "Si", "Si", "C", "C", "C", "C", "C", "C", "Si", "Si", "Si", "Si", "Si", "Si", "C", "C", "C", "C", "C", "C", "Si", "Si", "Si", "Si", "Si", "Si", "C", "C", "C", "C", "C", "C", "Si", "Si", "Si", "Si", "Si", "Si", "C", "C", "C", "C", "C", "C", "Si", "Si", "Si", "Si", "Si", "Si", "C", "C", "C", "C", "C", "C", "Si", "Si", "Si", "Si", "Si", "Si", "C", "C", "C", "C", "C", "C", "Si", "Si", "Si", "Si", "Si", "Si", "C", "C", "C", "C", "C", "C", "Si", "Si", "Si", "Si", "Si", "Si", "C", "C", "C", "C", "C", "C", "Nb", "Nb", "Nb", "Nb", "Nb", "Nb", "C", "C", "C", "C", "C", "Nb", "Nb", "Nb", "Nb", "Nb", "Nb", "C", "C", "C", "C", "C", "Nb", "Nb", "Nb", "Nb", "Nb", "Nb", "C", "C", "C", "C", "C", "Nb", "Nb", "Nb", "Nb", "Nb", "Nb", "C", "C", "C", "C", "C"], "cartesian_positions_angstrom": [[-4.557, 2.701, -15.048], [-6.134, -0.013, -15.042], [-4.651, -2.663, -15.023], [-9.183, -0.0, -14.926], [-3.112, -0.025, -14.922], [-7.685, -2.627, -14.916], [-7.688, -0.868, -13.666], [-4.592, -0.873, -13.662], [-3.1, 1.772, -13.653], [-1.55, -0.903, -13.648], [-6.122, -3.55, -13.644], [-6.122, -1.752, -12.421], [-1.533, 0.897, -12.413], [-3.1, 3.54, -12.402], [-3.07, -1.744, -12.383], [-4.589, 0.886, -12.385], [-7.707, 0.877, -12.379], [-4.608, -2.663, -10.357], [-4.62, 2.662, -10.355], [-6.149, 0.007, -10.354], [-3.081, -0.002, -10.353], [-9.221, 0.005, -10.352], [-7.685, -2.66, -10.353], [-1.539, 0.889, -9.771], [-3.077, 3.554, -9.769], [-6.15, -1.773, -9.767], [-3.077, -1.774, -9.761], [-7.688, 0.89, -9.761], [-4.614, 0.89, -9.76], [-3.075, 3.554, -7.864], [-6.15, -1.773, -7.863], [-1.537, 0.89, -7.863], [-3.076, -1.773, -7.86], [-4.613, 0.891, -7.86], [-7.689, 0.891, -7.861], [-7.689, -0.886, -7.263], [-6.152, -3.549, -7.262], [-1.538, -0.886, -7.262], [-3.075, 1.778, -7.262], [-4.614, -0.885, -7.259], [-6.151, 1.778, -7.261], [-6.152, -3.55, -5.347], [-4.614, -0.886, -5.346], [-7.689, -0.886, -5.348], [-6.151, 1.778, -5.347], [-1.537, -0.886, -5.348], [-3.075, 1.778, -5.347], [-7.689, 0.89, -4.73], [-3.076, -1.774, -4.73], [-6.152, -1.774, -4.73], [-4.613, 0.89, -4.73], [-3.075, 3.554, -4.73], [-1.538, 0.889, -4.73], [-7.69, 0.888, -2.832], [-3.076, -1.776, -2.832], [-6.152, -1.776, -2.832], [-4.614, 0.888, -2.832], [-3.076, 3.552, -2.832], [-1.538, 0.888, -2.832], [-6.152, 0.0, -2.209], [-4.614, 2.664, -2.209], [-4.614, -2.664, -2.209], [-3.076, 0.0, -2.209], [-1.538, 2.664, -2.209], [0.0, 0.0, -2.209], [-6.152, 0.0, -0.315], [-4.614, 2.664, -0.315], [-4.614, -2.664, -0.315], [-3.076, 0.0, -0.315], [-1.538, 2.664, -0.315], [0.0, 0.0, -0.315], [-7.69, 0.888, 0.315], [-3.076, -1.776, 0.315], [-6.152, -1.776, 0.315], [-4.614, 0.888, 0.315], [-3.076, 3.552, 0.315], [-1.538, 0.888, 0.315], [-7.69, 0.888, 2.203], [-3.076, -1.776, 2.203], [-6.152, -1.776, 2.203], [-4.614, 0.888, 2.203], [-3.076, 3.552, 2.203], [-1.538, 0.888, 2.203], [-6.152, -3.552, 2.826], [-4.614, -0.888, 2.826], [-7.69, -0.888, 2.826], [-6.152, 1.776, 2.826], [-1.538, -0.888, 2.826], [-3.076, 1.776, 2.826], [-6.151, -3.552, 4.716], [-4.614, -0.889, 4.716], [-7.689, -0.889, 4.716], [-6.152, 1.775, 4.715], [-1.538, -0.889, 4.716], [-3.076, 1.775, 4.715], [-7.689, 0.887, 5.357], [-3.076, -1.776, 5.356], [-6.152, -1.777, 5.358], [-4.614, 0.887, 5.355], [-3.076, 3.55, 5.356], [-1.538, 0.887, 5.356], [-4.614, 0.886, 7.226], [-1.54, 0.885, 7.228], [-3.077, -1.779, 7.229], [-7.69, 0.885, 7.23], [-3.077, 3.548, 7.228], [-6.151, -1.779, 7.231], [-6.153, -5.331, 7.863], [-1.538, 2.66, 7.866], [-4.615, 2.659, 7.868], [-4.614, -2.667, 7.869], [-3.078, -0.003, 7.868], [-6.149, -0.002, 7.869], [-9.228, -0.005, 9.742], [-4.612, 2.658, 9.748], [-1.54, 2.659, 9.749], [-3.077, -0.001, 9.748], [-6.145, -0.0, 9.75], [-4.61, -2.665, 9.754], [-3.07, -1.776, 10.395], [-6.154, -1.78, 10.397], [-7.691, 0.883, 10.397], [-3.077, 3.553, 10.399], [-1.536, 0.88, 10.399], [-4.611, 0.886, 10.424], [-4.617, -0.91, 12.14], [-7.658, -0.872, 12.139], [-6.167, 1.78, 12.14], [-3.064, 1.788, 12.145], [-6.153, -3.552, 12.146], [-1.567, -0.906, 12.157], [-1.558, 0.884, 13.395], [-6.142, -1.769, 13.399], [-7.67, 0.892, 13.402], [-3.092, -1.789, 13.415], [-3.072, 3.543, 13.424], [-3.077, 5.294, 14.696], [-4.57, -2.636, 14.702], [-1.582, 2.665, 14.708], [-3.029, -0.001, 14.812], [-4.627, 2.682, 14.83], [-6.212, -0.04, 14.832], [-1.541, -0.883, 16.059], [-6.178, 1.77, 16.071], [-7.697, -0.892, 16.074], [-3.058, 1.778, 16.081], [-4.619, -0.9, 16.092], [-3.021, 3.589, 17.328], [-4.619, 0.849, 17.334], [-3.14, -1.778, 17.351], [-7.638, 0.89, 17.457], [-6.166, -1.748, 17.475], [-1.608, 0.846, 17.475], [-6.161, 0.006, 18.714], [-1.57, 2.657, 18.721], [-3.087, -0.003, 18.729], [-4.602, -2.661, 18.738], [-0.01, -0.01, 18.745], [-4.563, -0.848, 19.978], [-6.16, -3.587, 19.98], [-7.761, -0.891, 19.997], [-3.034, 1.775, 20.106], [-1.558, -0.857, 20.119], [-6.226, 1.736, 20.128], [-1.554, 0.896, 21.358], [-3.116, -1.782, 21.378], [-7.702, 0.887, 21.383], [-3.07, 3.552, 21.382], [-4.629, 0.88, 21.404]]}, "structure_relaxed_in_r2scan": {"lattice_angstrom": [[-3.076, 5.327, 0.0], [-6.152, -5.327, 0.0], [1.517, 2.661, 37.705]], "species": ["Nb", "Nb", "Nb", "Nb", "Nb", "Nb", "C", "C", "C", "C", "C", "Nb", "Nb", "Nb", "Nb", "Nb", "Nb", "Si", "Si", "Si", "Si", "Si", "Si", "C", "C", "C", "C", "C", "C", "Si", "Si", "Si", "Si", "Si", "Si", "C", "C", "C", "C", "C", "C", "Si", "Si", "Si", "Si", "Si", "Si", "C", "C", "C", "C", "C", "C", "Si", "Si", "Si", "Si", "Si", "Si", "C", "C", "C", "C", "C", "C", "Si", "Si", "Si", "Si", "Si", "Si", "C", "C", "C", "C", "C", "C", "Si", "Si", "Si", "Si", "Si", "Si", "C", "C", "C", "C", "C", "C", "Si", "Si", "Si", "Si", "Si", "Si", "C", "C", "C", "C", "C", "C", "Si", "Si", "Si", "Si", "Si", "Si", "C", "C", "C", "C", "C", "C", "Si", "Si", "Si", "Si", "Si", "Si", "C", "C", "C", "C", "C", "C", "Nb", "Nb", "Nb", "Nb", "Nb", "Nb", "C", "C", "C", "C", "C", "Nb", "Nb", "Nb", "Nb", "Nb", "Nb", "C", "C", "C", "C", "C", "Nb", "Nb", "Nb", "Nb", "Nb", "Nb", "C", "C", "C", "C", "C", "Nb", "Nb", "Nb", "Nb", "Nb", "Nb", "C", "C", "C", "C", "C"], "cartesian_positions_angstrom": [[-4.575, 2.678, -15.108], [-6.15, -0.004, -15.075], [-4.654, -2.674, -15.076], [-9.187, -0.012, -14.976], [-3.136, -0.034, -14.978], [-7.681, -2.624, -14.99], [-7.706, -0.889, -13.731], [-4.588, -0.876, -13.715], [-3.093, 1.771, -13.715], [-1.549, -0.911, -13.717], [-6.144, -3.56, -13.694], [-6.134, -1.766, -12.517], [-1.54, 0.883, -12.476], [-3.091, 3.537, -12.465], [-3.06, -1.76, -12.433], [-4.596, 0.883, -12.428], [-7.709, 0.875, -12.429], [-4.627, -2.664, -10.387], [-4.614, 2.664, -10.378], [-6.157, -0.006, -10.383], [-3.079, -0.0, -10.415], [-9.216, 0.008, -10.401], [-7.679, -2.661, -10.39], [-1.537, 0.887, -9.764], [-3.072, 3.554, -9.756], [-6.154, -1.775, -9.724], [-3.082, -1.776, -9.76], [-7.687, 0.891, -9.741], [-4.616, 0.885, -9.756], [-3.074, 3.553, -7.875], [-6.154, -1.776, -7.857], [-1.539, 0.885, -7.882], [-3.079, -1.776, -7.877], [-4.615, 0.887, -7.876], [-7.69, 0.889, -7.869], [-7.693, -0.887, -7.242], [-6.155, -3.555, -7.246], [-1.54, -0.89, -7.254], [-3.077, 1.774, -7.254], [-4.614, -0.888, -7.246], [-6.152, 1.776, -7.248], [-6.154, -3.554, -5.352], [-4.613, -0.888, -5.352], [-7.692, -0.888, -5.351], [-6.152, 1.776, -5.354], [-1.54, -0.889, -5.356], [-3.076, 1.775, -5.356], [-7.69, 0.889, -4.719], [-3.076, -1.776, -4.72], [-6.152, -1.776, -4.72], [-4.613, 0.889, -4.72], [-3.077, 3.552, -4.721], [-1.539, 0.887, -4.72], [-7.69, 0.888, -2.832], [-3.076, -1.776, -2.832], [-6.152, -1.776, -2.832], [-4.614, 0.888, -2.832], [-3.076, 3.552, -2.832], [-1.538, 0.888, -2.832], [-6.152, 0.0, -2.209], [-4.614, 2.664, -2.209], [-4.614, -2.664, -2.209], [-3.076, 0.0, -2.209], [-1.538, 2.664, -2.209], [0.0, 0.0, -2.209], [-6.152, 0.0, -0.315], [-4.614, 2.664, -0.315], [-4.614, -2.664, -0.315], [-3.076, 0.0, -0.315], [-1.538, 2.664, -0.315], [0.0, 0.0, -0.315], [-7.69, 0.888, 0.315], [-3.076, -1.776, 0.315], [-6.152, -1.776, 0.315], [-4.614, 0.888, 0.315], [-3.076, 3.552, 0.315], [-1.538, 0.888, 0.315], [-7.69, 0.888, 2.203], [-3.076, -1.776, 2.203], [-6.152, -1.776, 2.203], [-4.614, 0.888, 2.203], [-3.076, 3.552, 2.203], [-1.538, 0.888, 2.203], [-6.152, -3.552, 2.826], [-4.614, -0.888, 2.826], [-7.69, -0.888, 2.826], [-6.152, 1.776, 2.826], [-1.538, -0.888, 2.826], [-3.076, 1.776, 2.826], [-6.15, -3.551, 4.723], [-4.612, -0.887, 4.723], [-7.688, -0.888, 4.722], [-6.15, 1.776, 4.722], [-1.537, -0.887, 4.722], [-3.075, 1.776, 4.722], [-7.687, 0.888, 5.353], [-3.073, -1.774, 5.355], [-6.15, -1.773, 5.353], [-4.612, 0.889, 5.353], [-3.074, 3.552, 5.353], [-1.537, 0.889, 5.354], [-4.612, 0.889, 7.243], [-1.537, 0.889, 7.245], [-3.074, -1.775, 7.248], [-7.687, 0.888, 7.242], [-3.074, 3.551, 7.243], [-6.149, -1.774, 7.244], [-6.149, -5.327, 7.86], [-1.534, 2.666, 7.862], [-4.61, 2.661, 7.871], [-4.612, -2.664, 7.858], [-3.078, 0.004, 7.87], [-6.146, 0.004, 7.87], [-9.229, -0.002, 9.756], [-4.612, 2.664, 9.772], [-1.538, 2.662, 9.761], [-3.076, -0.001, 9.772], [-6.148, 0.002, 9.771], [-4.609, -2.664, 9.754], [-3.076, -1.777, 10.38], [-6.149, -1.779, 10.384], [-7.693, 0.888, 10.387], [-3.075, 3.557, 10.39], [-1.536, 0.882, 10.383], [-4.614, 0.888, 10.444], [-4.632, -0.933, 12.141], [-7.677, -0.878, 12.15], [-6.182, 1.784, 12.145], [-3.03, 1.807, 12.137], [-6.157, -3.557, 12.15], [-1.55, -0.887, 12.18], [-1.539, 0.885, 13.397], [-6.151, -1.77, 13.415], [-7.675, 0.889, 13.42], [-3.09, -1.79, 13.41], [-3.065, 3.562, 13.422], [-3.081, 5.288, 14.719], [-4.563, -2.622, 14.707], [-1.587, 2.658, 14.716], [-3.028, -0.003, 14.812], [-4.612, 2.683, 14.829], [-6.223, -0.04, 14.853], [-1.548, -0.882, 16.064], [-6.174, 1.767, 16.051], [-7.702, -0.898, 16.077], [-3.057, 1.773, 16.088], [-4.619, -0.904, 16.078], [-3.01, 3.59, 17.316], [-4.63, 0.84, 17.309], [-3.146, -1.788, 17.324], [-7.631, 0.892, 17.47], [-6.146, -1.743, 17.479], [-1.619, 0.843, 17.472], [-6.163, 0.007, 18.71], [-1.578, 2.651, 18.694], [-3.089, -0.009, 18.716], [-4.6, -2.662, 18.737], [-0.012, -0.016, 18.724], [-4.562, -0.852, 19.955], [-6.177, -3.589, 19.961], [-7.761, -0.902, 19.976], [-3.034, 1.779, 20.103], [-1.537, -0.848, 20.104], [-6.233, 1.729, 20.101], [-1.558, 0.894, 21.342], [-3.122, -1.784, 21.341], [-7.71, 0.888, 21.358], [-3.082, 3.546, 21.371], [-4.623, 0.884, 21.377]]}}], "notes_on_the_results": {"notes": ["the search could add or remove atoms at the chemical potentials given, as if from a reservoir, and the interface energy includes what that gained; had the two crystals been their only source, with pure elements left over, the same cells would give 1.77 J/m², or less if those elements reacted in turn"]}, "run_times": ["structure search with the learned potential PET-MAD, 3 runs (85 to 238 atoms): 598 to 754 s each on 16 vCPUs (AMD EPYC, Intel Xeon).", "r²SCAN relaxation in our DFT code, 2 runs (85 to 169 atoms): 106 to 125 s each on 16 vCPUs (AMD EPYC).", "r²SCAN single point in our DFT code (85 atoms): 140 s on 16 vCPUs (AMD EPYC).", "r²SCAN single point in our DFT code (169 atoms): 101 s on 16 vCPUs (AMD EPYC)."]}